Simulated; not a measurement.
{"formula": "AcAgSeS", "space_group": "R-3m", "property": "electric field gradients and quadrupole couplings", "method": {"name": "r²SCAN+rVV10", "program": "dft", "known_error": "In our tests on 74 crystals, 83 quadrupole couplings of various elements lay typically 10% from the measured ones, and within 25% four times in five, though small ones can be far off."}, "notes": ["The gradients are for atoms at rest. Vzz is the tensor's principal value of largest size. A coupling is the size of eQVzz/h, for the isotope's tabulated quadrupole moment Q (Stone, IAEA, INDC(NDS)-0833, 2021).", "We haven't compared a gradient at Ac with measurement, so the known error doesn't cover it.", "The values leave out spin–orbit coupling.", "The remaining notes are on the crystal's structure and ground state.", "r²SCAN+rVV10 puts Cu's and Ag's filled d levels too high, so such a compound's gap is typically 0.6 to 1.1 eV too narrow, and can close."], "values": {"sites": {"Ag": {"Vzz_1e21_V_per_m2": -2.21, "asymmetry": 0.0}, "Ac": {"Vzz_1e21_V_per_m2": 14.6, "asymmetry": 0.0}, "Se": {"Vzz_1e21_V_per_m2": -3.61, "asymmetry": 0.0}, "S": {"Vzz_1e21_V_per_m2": 0.59, "asymmetry": 0.0, "Vzz_axis": "along c (towards a neighbouring Ac)", "isotope": "33S", "quadrupole_coupling_size_MHz": 0.983, "highest_NQR_line_MHz": 0.492}}}, "structure": {"cell": {"a": 4.703, "c": 33.836}, "sites": [["Ag", "6c", 0, 0, 0.1949], ["Ac", "6c", 0, 0, 0.3921], ["Se", "6c", 0, 0, 0.1147], ["S", "6c", 0, 0, 0.3022]], "relaxed_in": "r²SCAN+rVV10", "starting_structure": "a calculated one from the Alexandria database"}, "ground_state": {"method": "r²SCAN+rVV10", "program": "dft", "energy_above_hull_meV_per_atom": 64, "magnetic_order": "none"}, "notes_on_the_results": {"notes": ["By Löwdin's projections, S's p orbital along the axis of Vzz holds 1.53 electrons, and the two across it 1.53 each on average. These counts move charge from anions to cations, so they compare only between sites with like neighbours, and to about 0.03 electron. In our tests an imbalance of under 0.2 electron followed the gradient poorly."]}, "run_times": {"this_property": ["r²SCAN+rVV10 single point with electric field gradients (8 atoms, 242 k-points): 44 s on 4 vCPUs (Intel Xeon).", "r²SCAN+rVV10 single point (8 atoms, 242 k-points): 53 s on 4 vCPUs (Intel Xeon).", "Together these used 6.5 vCPU-minutes."]}}